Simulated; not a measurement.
{"formula": "Ba6Ir2Au", "space_group": "P-31m", "property": "relaxed structure and formation energy", "method": {"name": "r²SCAN", "program": "our DFT code", "known_error": "On alloys and other crystals with few anions or none in our tests, it missed measured formation enthalpies by 0.05 eV per atom and volumes by 1.5% on average. Its competing phases and elements may have used any of our builds. Put on one zero, their energies agreed within 0.13 meV per atom in nine of ten, but about one magnetic run in fifty ended in another state."}, "notes": ["A learned potential took the relaxation's first steps, and DFT finished it. No distortion of lower symmetry was looked for, except any that an order of spins or orbitals brings, so the crystal may be unstable against one.", "The values with spin–orbit coupling rest on a further run, with no atom moved. All the others leave it out. In our tests on six compounds, our DFT code and VASP differed by 0.01 eV per atom on average in the coupling's effect on the formation energy.", "The hull is built from a list of measured and predicted phases of these elements, in the same method. Most of those were relaxed by a learned potential and then loosely by DFT, which in a few left the potential's cell as it was.", "In our tests the cohesive energies of 22 transition metals missed by 0.4 eV per atom on average, and a compound carries its elements' errors in proportion.", "The states at the Fermi level are averaged over about 0.1 eV.", "The formation energy is relative to bcc Ba, fcc Ir and fcc Au.", "Our list of phases has no other structure of this formula, so none was compared."], "structure": {"cell": {"a": 7.774, "c": 7.521}, "sites": [["Ba", "6k", 0.3486, 0, 0.2251], ["Ir", "2c", "1/3", "2/3", 0], ["Au", "1b", 0, 0, 0.5]], "relaxed_in": "r²SCAN", "before_relaxation": {"source": "a calculated one from the Alexandria database", "space_group": "P-31m", "cell": {"a": 7.862, "c": 7.561}, "sites": [["Ba", "6k", 0.3475, 0, 0.2276], ["Ir", "2c", "1/3", "2/3", 0], ["Au", "1b", 0, 0, 0.5]]}}, "values": {"formation_energy_eV_per_atom": -0.336, "energy_above_hull_meV_per_atom": 29, "cohesive_energy_eV_per_atom": 3.66, "band_gap_eV": 0.0, "states_at_fermi_level_per_eV_per_atom": 0.56, "unenhanced_sommerfeld_coefficient_mJ_per_K2_per_mol_of_atoms": 1.33, "density_g_per_cm3": 5.93, "volume_Å3_per_atom": 43.74, "magnetic_order": "none", "formation_energy_with_spin_orbit_eV_per_atom": -0.298, "band_gap_with_spin_orbit_eV": 0.0, "states_at_fermi_level_with_spin_orbit_per_eV_per_atom": 0.62, "dimensions_of_bonding": 3, "is_polar": false, "nearest_neighbours_Å": {"Ba–Ir": 3.05, "Ba–Au": 3.41}, "neighbours": {"Ba": "2 Ir at 3.05 Å (95° apart) and 1 Au at 3.41 Å", "Ir": "6 Ba at 3.05 Å [octahedron, angles 85 to 92°]", "Au": "6 Ba at 3.41 Å [octahedron]"}, "lowest_mixture_of_other_formulas": [{"formula": "Ba4Ir", "space_group": "Cmmm", "share_of_atoms": 0.528, "formation_energy_eV_per_atom": -0.211, "structure_is_from": "OQMD"}, {"formula": "Ba8Ir7", "space_group": "P-6m2", "share_of_atoms": 0.25, "formation_energy_eV_per_atom": -0.312, "structure_is_from": "our own calculations"}, {"formula": "BaAu", "space_group": "Pnma", "share_of_atoms": 0.222, "formation_energy_eV_per_atom": -0.789, "structure_is_from": "the Materials Project"}], "energy_above_that_mixture_meV_per_atom": 29}, "notes_on_the_results": {"notes": ["The relaxed crystal is itself among the listed phases, one from Alexandria.", "No lower state came from starting with parallel spins. The relaxation ended with a net 0.16 μB in its cell of 9 atoms, which counts as only a trace, so the final run had no spin."]}, "run_times": {"relaxation_and_ground_state": ["The learned potential PET-MAD, first guess at the structure, which DFT may not use (9 atoms): 10 s on 4 vCPUs (AMD EPYC).", "Our DFT code, r²SCAN single point, 4 runs (9 atoms): from 13 s (96 k-points, light settings) to 39 s (96 k-points, spin-polarised, light settings) on 4 vCPUs (AMD EPYC), summing to 1.8 min.", "Our DFT code, r²SCAN relaxation, 2 runs (9 atoms): 12 s (7×7×7 k-mesh, 2 steps) and 22 s (5×5×5 k-mesh, spin-polarised, 5 steps) on 16 vCPUs (AMD EPYC).", "Our DFT code, r²SCAN single point with band energies (9 atoms, 150 k-points, bands at 106 k-points): 13 s on 16 vCPUs (AMD EPYC).", "Our DFT code, r²SCAN single point with density of states (9 atoms, 4×4×4 k-mesh, 8×8×8 k-mesh for the density of states): 10 s on 16 vCPUs (AMD EPYC).", "Our DFT code, r²SCAN+SOC single point with density of states (9 atoms, 4×4×4 k-mesh, 8×8×8 k-mesh for the density of states): 27 s on 16 vCPUs (AMD EPYC).", "Together these used 30 vCPU-minutes."]}}